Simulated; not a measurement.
{"formula": "BaIn2(P2O7)2", "space_group": "C2/c", "property": "refractive index and optical absorption", "method": {"name": "r²SCAN by independent particles, moved to HSE06's gap, without excitons, local fields, phonons or spin–orbit coupling", "program": "dft", "known_error": "In our tests on 54 crystals with direct gaps over 1.2 eV, it missed the refractive index measured below the gap by 3% on average, while Abbe numbers were about a quarter too high, and absorption near the edge was often only half the measured."}, "notes": ["The onsets share the error of HSE06's gap. In our tests on 19 crystals other than halides to which it gave over 6 eV, HSE06 missed the measured gap, mostly an edge of absorption, by 0.65 eV on average, and was usually too narrow.", "The remaining notes are on the crystal's structure and ground state.", "The gap in r²SCAN is typically 20 to 30% too narrow, by our tests."], "values": {"refractive_index_at_long_wavelengths": 1.64, "electronic_permittivity": 2.7, "refractive_index_at_589_nm": 1.66, "refractive_index_at_589_nm_by_polarisation": {"at 29° from c": 1.65, "along b": 1.66, "at 16° from a": 1.67}, "birefringence_at_long_wavelengths": 0.017, "birefringence_at_589_nm": 0.018, "abbe_number": 72, "onset_of_direct_absorption_at_1_per_μm_eV": 6.9, "onset_above_band_gap_eV": 0.7, "onset_of_direct_absorption_at_10_per_μm_eV": 7.58, "direct_absorption_at_589_nm_per_μm": 0, "efficiency_of_an_ideal_solar_cell_0.5_μm_thick_by_direct_absorption_percent": 0.0}, "structure": {"cell": {"a": 10.946, "b": 10.685, "c": 9.914, "beta": 103.54}, "sites": [["Ba", "4c", 0.25, 0.25, 0], ["In", "4a", 0, 0, 0], ["In", "4e", 0, 0.4462, 0.25], ["P", "8f", 0.0559, 0.309, 0.5605], ["P", "8f", 0.2245, 0.0449, 0.3002], ["O", "8f", 0.0158, 0.1785, 0.5941], ["O", "8f", 0.0373, 0.402, 0.9017], ["O", "8f", 0.0683, 0.3198, 0.4129], ["O", "8f", 0.1347, 0.0863, 0.1666], ["O", "8f", 0.1637, 0.0143, 0.418], ["O", "8f", 0.187, 0.4386, 0.2143], ["O", "8f", 0.1905, 0.3301, 0.6639]], "relaxed_in": "r²SCAN", "starting_structure": "a calculated one from the Materials Project"}, "ground_state": {"method": "r²SCAN", "program": "dft", "energy_above_hull_meV_per_atom": 0, "magnetic_order": "none"}, "notes_on_the_results": {"notes": ["Every transition is moved up by 1.17 eV, which makes the least direct gap 6.26 eV, as in HSE06. The band gap in HSE06 is 6.19 eV, and without phonons nothing is absorbed between the two.", "The transition across r²SCAN's least direct gap, at Γ, is forbidden or nearly so: its Kane energy 2|p|²/m is under 0.01 eV. The first transition at that point whose mean Kane energy is 1 eV or more lies 1.47 eV higher.", "Direct absorption that is under 1 per μm, but can still matter in a thick piece, begins at the least direct gap of 6.26 eV.", "Some polarisation reaches 1 per μm at 6.66 eV, and at 7.41 eV all of them do, a spread of 0.75 eV. The first polarisation lies at 26° from c and the last at 40° from a, 89° apart.", "Up to 13 eV, the mean ε₂, smoothed, has peaks of 1.4 at 8.7 eV and 3.3 at 11.3 eV."]}, "run_times": {"this_property": ["HSE06 single point (42 atoms, 12 k-points): 24 s on 16 vCPUs (AMD EPYC).", "r²SCAN single point with independent-particle optics, 2 runs (42 atoms, 36 k-points): 23 s (1 k-point for the optics, 88 empty bands) and 8.5 min (132 empty bands) on 16 vCPUs (AMD EPYC).", "Together these used 2.5 vCPU-hours."]}}